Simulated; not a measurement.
{"formula": "Ca2PdAuAl4", "space_group": "Amm2", "property": "orbital make-up of the electronic states", "method": {"name": "r²SCAN, with Löwdin's projections of the states", "program": "our DFT code", "known_error": "In our tests on 61 crystals, our DFT code and VASP agreed within 0.05 eV on a centre and 1 point on a share nine times in ten, but another choice of orbitals often changes a share by 10 to 60% of itself, and typically moves a centre by 0.1 eV, or by 0.3 for an early metal's d and 0.7 for a metal's p."}, "notes": ["Our DFT code projects the states on free atoms' orbitals, made orthogonal by Löwdin's method, and our own script averages over energy, so counts and shares are approximate.", "A shell's centre is the mean energy of the middle 80% of its filled states, over all its element's atoms, and its marks are the means around their 10% and 90% points. Its count includes its share of the bonds, so a formally empty shell has one too.", "Energies are from the Fermi level, and states are counted down to −12 eV, or −17 for Al 3p. A shell may have gaps between its marks, so its centre is a mean and needn't be a level. Weight in a distant band can pull a mark far out, and the centre too.", "Densities of states are of both spins, and are converged to about 5%, except beside narrow peaks and in dips. Those at the Fermi level are averaged over about 0.1 eV, so beside a steep edge they take in its tail.", "The rest of the states lies in shells that aren't named, such as most elements' outer s, or in no orbital, as between the atoms. Most metals' empty p shells aren't projected on, so their neighbours' counts and shares take in part of that weight.", "The empty d shell of Ca is projected on for the shares, and not for the counts.", "The d shell of Ca is wide enough to take in part of the neighbours' states, so its weight at the Fermi level can be too high.", "These states are calculated without spin–orbit coupling, which would split Au 5d."], "values": {"filled_shells": {"Pd 4d": {"electrons_per_atom": 9.4, "centre_eV": -3.93, "lower_mark_eV": -5.0, "upper_mark_eV": -2.6}, "Au 5d": {"electrons_per_atom": 9.6, "centre_eV": -5.89, "lower_mark_eV": -6.8, "upper_mark_eV": -4.6}, "Al 3p": {"electrons_per_atom": 2.5, "centre_eV": -2.8, "lower_mark_eV": -6.7, "upper_mark_eV": -0.5}}, "states_at_the_fermi_level_per_eV_per_atom": 0.36, "mean_states_per_eV_per_atom_in_ranges_from_the_fermi_level": {"−1.5 to 0 eV": 0.45, "−0.3 to 0 eV": 0.39, "0 to 0.3 eV": 0.35, "0 to 1.5 eV": 0.26}, "shares_at_the_fermi_level_percent": {"Al 3p": 52, "Ca 3d": 24, "Pd 4d": 4, "Au 5d": 2, "the rest": 18}, "states_at_the_fermi_level_per_eV_per_atom_of_its_element": {"Ca 3d": 0.34, "Pd 4d": 0.12, "Au 5d": 0.065, "Al 3p": 0.38}}, "structure": {"cell": {"a": 7.216, "b": 4.262, "c": 10.458}, "sites": [["Ca", "2a", 0, 0, 0], ["Ca", "2b", 0.5, 0, 0.1233], ["Pd", "2a", 0, 0, 0.2766], ["Au", "2b", 0.5, 0, 0.8429], ["Al", "4c", 0.1896, 0, 0.7152], ["Al", "4c", 0.3021, 0, 0.4048]], "relaxed_in": "r²SCAN", "starting_structure": "a calculated one from the Open Quantum Materials Database"}, "ground_state": {"method": "r²SCAN", "program": "our DFT code", "energy_above_hull_meV_per_atom": 23, "magnetic_order": "none"}, "notes_on_the_results": {"notes": ["Within 1.5 eV of the Fermi level the density of states, per eV and atom and averaged over about 0.1 eV, is highest (0.58) at −1.25 eV. It stays above half of that from −2.78 to +0.58 eV, which reaches beyond those 1.5 eV. Within 1.5 eV of the Fermi level it is lowest (0.16) at +1.20 eV."]}, "run_times": {"this_property": ["Our DFT code, r²SCAN single point with density of states, 2 runs (8 atoms, 405 k-points, 2,601-point k-mesh for the density of states): 30 to 34 s each on 16 vCPUs (AMD EPYC).", "Of these, the runs added for the analysis of the shells (methods run: r²SCAN) used 8.0 vCPU-minutes.", "Of these, the runs added for the analysis of the Fermi level (methods run: r²SCAN) used 9.1 vCPU-minutes.", "A calculation may also rest on runs that weren't added for it."]}}